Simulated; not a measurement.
{"formula": "In4Sn4Bi3", "space_group": "P-1", "property": "electric field gradients and quadrupole couplings", "method": {"name": "r²SCAN+rVV10", "program": "dft", "known_error": "In our tests on 74 crystals, 83 quadrupole couplings of various elements lay typically 10% from the measured ones, and within 25% four times in five, though small ones can be far off."}, "notes": ["The gradients are for atoms at rest. Vzz is the tensor's principal value of largest size. A coupling is the size of eQVzz/h, for the isotope's tabulated quadrupole moment Q (Stone, IAEA, INDC(NDS)-0833, 2021, and for Bi arXiv:2503.19488). A site's number counts its element's sites in the structure's order. The gradients are calculated with harder PAW data than usual, which can change the gradients at elements other than Bi by about a tenth.", "Spin–orbit coupling is left out, which can move the gradients at and beside In, Sn and Bi. In our tests it moved some heavy elements' by next to nothing, and Bi's in Bi₂Se₃ by over half."], "caution": "Some of these results are doubtful; see the notes after them.", "structure": {"cell": {"a": 3.285, "b": 6.423, "c": 14.923, "alpha": 84.24, "beta": 95.89, "gamma": 89.53}, "sites": [["In", "2i", 0.1836, 0.4673, 0.367], ["In", "2i", 0.4497, 0.6262, 0.9101], ["Sn", "2i", -0.0913, 0.2812, 0.8143], ["Sn", "2i", 0.2691, 0.1798, 0.54], ["Bi", "1a", 0, 0, 0], ["Bi", "2i", 0.3592, 0.9056, 0.7258]], "relaxed_in": "r²SCAN+rVV10", "starting_structure": "a calculated one from the Alexandria database"}, "values": {"sites": {"In1": {"Vzz_1e21_V_per_m2": -8.49, "asymmetry": 0.04, "isotope": "115In", "quadrupole_coupling_size_MHz": 158, "highest_NQR_line_MHz": 26.4}, "In2": {"Vzz_1e21_V_per_m2": -4.34, "asymmetry": 0.18, "isotope": "115In", "quadrupole_coupling_size_MHz": 81.0, "highest_NQR_line_MHz": 13.5}, "Sn1": {"Vzz_1e21_V_per_m2": -8.45, "asymmetry": 0.03}, "Sn2": {"Vzz_1e21_V_per_m2": -5.25, "asymmetry": 0.82}, "Bi1": {"Vzz_1e21_V_per_m2": 17.3, "asymmetry": 0.36, "Vzz_axis": "along a (towards a neighbouring Bi)", "isotope": "209Bi", "quadrupole_coupling_size_MHz": 177, "highest_NQR_line_MHz": 29.1}, "Bi2": {"Vzz_1e21_V_per_m2": -26.9, "asymmetry": 0.45, "Vzz_axis": "along its bonds to In and Sn", "isotope": "209Bi", "quadrupole_coupling_size_MHz": 274, "highest_NQR_line_MHz": 44.9}}}, "ground_state": {"method": "r²SCAN+rVV10", "program": "dft", "energy_above_hull_meV_per_atom": 69, "magnetic_order": "none"}, "notes_on_the_results": {"notes": ["At Bi1, a coarser mesh of k-points changes the gradient by 6%.", "By Löwdin's projections, Bi1's p orbital along the axis of Vzz holds 0.98 electrons, and the two across it 1.04 each on average; Bi2's p orbital along the axis of Vzz holds 1.09 electrons, and the two across it 0.99 each on average. These counts move charge from anions to cations, so they compare only between sites with like neighbours, and to about 0.03 electron. In our tests an imbalance of under 0.2 electron followed the gradient poorly.", "At In1, In2, Sn1 and Sn2, a coarser mesh of k-points may change the gradient by up to a quarter, or by 0.04 × 10²¹ V/m² where it is small.", "Where the asymmetry is near 1, Vzz's sign and axis say little.", "The remaining notes are on the crystal's structure and ground state.", "The crystal's relaxation moved far from the starting structure."]}, "run_times": {"this_property": ["r²SCAN+rVV10 single point with electric field gradients, 2 runs (11 atoms, 800 eV cutoff): 79 s (312 k-points) and 2.5 min (684 k-points) on 16 vCPUs (AMD EPYC).", "r²SCAN+rVV10 single point (11 atoms, 312 k-points): 28 s on 16 vCPUs (AMD EPYC).", "Together these used 69 vCPU-minutes."]}}